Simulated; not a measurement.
{"formula": "C24H26N4S2", "space_group": "P-1", "property": "electric field gradients and quadrupole couplings", "method": {"name": "r²SCAN+rVV10", "program": "dft", "known_error": "In our tests on 74 crystals, 83 quadrupole couplings of various elements lay typically 10% from the measured ones, and within 25% four times in five, though small ones can be far off."}, "notes": ["The gradients are for atoms at rest. Vzz is the tensor's principal value of largest size. A coupling is the size of eQVzz/h, for the isotope's tabulated quadrupole moment Q (Stone, IAEA, INDC(NDS)-0833, 2021). A site's number counts its element's sites in the structure's order.", "Our tests had no ²H, and no ¹⁴N in a molecule. Where water or a CH₃, NH₃ or NH₄ group turns, a measured coupling is an average, and can be far smaller.", "The remaining notes are on the crystal's structure and ground state.", "In a crystal of molecules, the gap in r²SCAN+rVV10 was typically 35 to 45% narrower than by G₀W₀ in our tests."], "caution": "Some of these results are doubtful; see the notes after them.", "structure": {"cell": {"a": 5.228, "b": 8.713, "c": 11.677, "alpha": 92.86, "beta": 78.04, "gamma": 79.21}, "sites": [["C", "2i", 0.0247, 0.2263, 0.2377], ["C", "2i", 0.0785, 0.9509, 0.3375], ["C", "2i", 0.1244, 0.4682, 0.4596], ["C", "2i", 0.075, 0.1819, 0.9256], ["C", "2i", 0.1621, 0.9428, 0.6294], ["C", "2i", 0.1945, 0.7991, 0.6792], ["C", "2i", 0.2565, 0.1115, 0.2101], ["C", "2i", 0.2419, 0.3063, 0.9319], ["C", "2i", 0.3011, 0.3782, 0.8155], ["C", "2i", 0.4451, 0.4391, 0.2983], ["C", "2i", 0.4425, 0.6832, 0.644], ["C", "2i", 0.4483, 0.514, 0.8209], ["H", "2i", 0.0198, 0.3355, 0.1976], ["H", "2i", 0.1134, 0.7691, 0.098], ["H", "2i", 0.1039, 0.8385, 0.3747], ["H", "2i", 0.0288, 0.1308, 0.009], ["H", "2i", 0.1398, 0.3984, 1.0027], ["H", "2i", 0.1158, 0.4175, 0.7858], ["H", "2i", 0.1818, 0.0877, 0.8577], ["H", "2i", 0.3245, 0.9728, 0.5664], ["H", "2i", 0.3201, 0.6146, 0.8779], ["H", "2i", 0.4276, 0.1308, 0.1457], ["H", "2i", 0.3798, 0.5244, 0.14], ["H", "2i", 0.4314, 0.2539, 0.9537], ["H", "2i", 0.4236, 0.2857, 0.7494], ["N", "2i", 0.2043, 0.5228, 0.3584], ["N", "2i", 0.2878, 0.9759, 0.2586], ["S", "2i", 0.3443, 0.3097, 0.4897]], "relaxed_in": "r²SCAN+rVV10", "starting_structure": "a measured one from the Crystallography Open Database"}, "values": {"sites": {"C1": {"Vzz_1e21_V_per_m2": 2.6, "asymmetry": 0.2}, "C2": {"Vzz_1e21_V_per_m2": 3.12, "asymmetry": 0.54}, "C3": {"Vzz_1e21_V_per_m2": -1.87, "asymmetry": 0.06}, "C4": {"Vzz_1e21_V_per_m2": 0.55, "asymmetry": 0.39}, "C5": {"Vzz_1e21_V_per_m2": 2.5, "asymmetry": 0.32}, "C6": {"Vzz_1e21_V_per_m2": 2.93, "asymmetry": 0.53}, "C7": {"Vzz_1e21_V_per_m2": 2.97, "asymmetry": 0.45}, "C8": {"Vzz_1e21_V_per_m2": -0.34, "asymmetry": 0.3}, "C9": {"Vzz_1e21_V_per_m2": 1.02, "asymmetry": 0.88}, "C10": {"Vzz_1e21_V_per_m2": -1.97, "asymmetry": 0.93}, "C11": {"Vzz_1e21_V_per_m2": -1.84, "asymmetry": 0.72}, "C12": {"Vzz_1e21_V_per_m2": 0.85, "asymmetry": 0.77}, "H1": {"Vzz_1e21_V_per_m2": 2.92, "asymmetry": 0.07, "isotope": "2H", "quadrupole_coupling_size_MHz": 0.202, "highest_NQR_line_MHz": 0.155}, "H2": {"Vzz_1e21_V_per_m2": 2.8, "asymmetry": 0.03, "isotope": "2H", "quadrupole_coupling_size_MHz": 0.193, "highest_NQR_line_MHz": 0.146}, "H3": {"Vzz_1e21_V_per_m2": 2.74, "asymmetry": 0.08, "isotope": "2H", "quadrupole_coupling_size_MHz": 0.189, "highest_NQR_line_MHz": 0.146}, "H4": {"Vzz_1e21_V_per_m2": 2.81, "asymmetry": 0.02, "isotope": "2H", "quadrupole_coupling_size_MHz": 0.194, "highest_NQR_line_MHz": 0.147}, "H5": {"Vzz_1e21_V_per_m2": 2.74, "asymmetry": 0.02, "isotope": "2H", "quadrupole_coupling_size_MHz": 0.189, "highest_NQR_line_MHz": 0.143}, "H6": {"Vzz_1e21_V_per_m2": 2.66, "asymmetry": 0.04, "isotope": "2H", "quadrupole_coupling_size_MHz": 0.184, "highest_NQR_line_MHz": 0.14}, "H7": {"Vzz_1e21_V_per_m2": 2.78, "asymmetry": 0.01, "isotope": "2H", "quadrupole_coupling_size_MHz": 0.192, "highest_NQR_line_MHz": 0.145}, "H8": {"Vzz_1e21_V_per_m2": 2.92, "asymmetry": 0.08, "isotope": "2H", "quadrupole_coupling_size_MHz": 0.202, "highest_NQR_line_MHz": 0.156}, "H9": {"Vzz_1e21_V_per_m2": 2.73, "asymmetry": 0.02, "isotope": "2H", "quadrupole_coupling_size_MHz": 0.189, "highest_NQR_line_MHz": 0.142}, "H10": {"Vzz_1e21_V_per_m2": 2.79, "asymmetry": 0.07, "isotope": "2H", "quadrupole_coupling_size_MHz": 0.193, "highest_NQR_line_MHz": 0.148}, "H11": {"Vzz_1e21_V_per_m2": 2.72, "asymmetry": 0.03, "isotope": "2H", "quadrupole_coupling_size_MHz": 0.188, "highest_NQR_line_MHz": 0.142}, "H12": {"Vzz_1e21_V_per_m2": 2.74, "asymmetry": 0.03, "isotope": "2H", "quadrupole_coupling_size_MHz": 0.189, "highest_NQR_line_MHz": 0.143}, "H13": {"Vzz_1e21_V_per_m2": 2.69, "asymmetry": 0.03, "isotope": "2H", "quadrupole_coupling_size_MHz": 0.186, "highest_NQR_line_MHz": 0.141}, "N1": {"Vzz_1e21_V_per_m2": -8.08, "asymmetry": 0.04, "Vzz_axis": "at 57° to its shortest bond (to C)", "isotope": "14N", "quadrupole_coupling_size_MHz": 3.99, "highest_NQR_line_MHz": 3.04}, "N2": {"Vzz_1e21_V_per_m2": -9.85, "asymmetry": 0.32, "Vzz_axis": "at 58° to its shortest bond (to C)", "isotope": "14N", "quadrupole_coupling_size_MHz": 4.87, "highest_NQR_line_MHz": 4.04}, "S": {"Vzz_1e21_V_per_m2": 15.6, "asymmetry": 0.53, "isotope": "33S", "quadrupole_coupling_size_MHz": 26.2, "highest_NQR_line_MHz": 13.7}}}, "ground_state": {"method": "r²SCAN+rVV10", "program": "dft", "energy_above_hull_meV_per_atom": 170, "magnetic_order": "none"}, "notes_on_the_results": {"notes": ["By Löwdin's projections, N1's p orbital along the axis of Vzz holds 1.57 electrons, and the two across it 1.16 each on average; N2's p orbital along the axis of Vzz holds 1.62 electrons, and the two across it 1.14 each on average. These counts move charge from anions to cations, so they compare only between sites with like neighbours, and to about 0.03 electron. In our tests such counts followed large changes of a gradient, but not always those of about 10%.", "Where the asymmetry is near 1, Vzz's sign and axis say little.", "The remaining notes are on the crystal's structure and ground state.", "The crystal's relaxation moved far from the starting structure.", "Its volume ends 9% smaller and its cell's b ends 6% shorter than in the measured structure from which it began. The calculation leaves out thermal and zero-point expansion."]}, "run_times": {"this_property": ["r²SCAN+rVV10 single point with electric field gradients (56 atoms, 84 k-points): 16 s on 16 vCPUs (Intel Xeon).", "r²SCAN+rVV10 single point (56 atoms, 84 k-points): 34 s on 16 vCPUs (Intel Xeon).", "Together these used 13 vCPU-minutes."]}}